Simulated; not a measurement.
{"formula": "Ta2MoSi6", "space_group": "C222", "property": "optical response and colour of a metal", "method": {"name": "r²SCAN", "program": "dft", "known_error": "In our tests on 21 metals, its reflectance near 633 nm missed the measured one by 4 percentage points in the median, but by 19 to 28 in copper, TiN and AuAl₂, and in an earlier test by 38 in VN."}, "notes": ["The spectrum is that of independent particles, without local fields or spin–orbit coupling. The free electrons' damping isn't calculated, but taken as 0.1 eV. The transitions between bands are smeared by 0.1 eV, and their lifetimes, which would smooth peaks and dips, are left out.", "A reflectance is a flat surface's at normal incidence, and the colour is that of its mirror reflection in daylight. They and ε are means over polarisations. The film is free-standing and has that mean ε, and the sunlight is AM1.5G. The sphere is far smaller than the wavelength, and a value for a range is a mean over photon energy.", "The lowest plasmon is taken as the first energy at which ε₁ rises through zero with an ε₂ under 2, or under 5 if that zero is sharp. The strongest peak of energy loss can lie far higher. Over 8 eV ε₁ often grazes zero, so the plasmon can be many eV wide, and another zero could have counted. Its energy hasn't been tested against measurement."], "structure": {"cell": {"a": 4.702, "b": 8.243, "c": 6.525}, "sites": [["Ta", "4k", 0.25, 0.25, 0.6646], ["Mo", "2a", 0, 0, 0], ["Si", "4g", 0, 0.34, 0], ["Si", "8l", 0.2407, 0.4222, 0.3312]], "relaxed_in": "r²SCAN", "starting_structure": "a calculated one, made by putting other elements into a structure from the Materials Project or the Crystallography Open Database and relaxing it with the learned potential PET-OMat"}, "values": {"unscreened_plasma_energy_of_free_electrons_eV": 2.77, "least_unscreened_plasma_energy_over_polarisations_eV": 2.09, "polarisation_of_plasmon_and_onset": "along c", "lowest_plasmon_eV": 21.24, "interband_onset_eV": null, "reflectance_percent": {"450 nm": 53, "550 nm": 50, "633 nm": 51, "650 nm": 51}, "permittivity_at_633_nm": {"ε1": 24, "ε2": 21}, "interband_ε2": {"0.5 eV": 38, "0.75 eV": 27, "1 eV": 14, "1.25 eV": 9.9, "1.5 eV": 12, "2 eV": 22, "3 eV": 22, "5 eV": 22}, "colour_CIELAB": {"L*": 77, "a*": 1, "b*": -2, "C*": 2}, "sunlight_absorbed_by_an_opaque_piece_percent": 51, "daylight_through_a_10_nm_film_percent": 18, "width_of_hyperbolic_range_eV": 0.0, "absorption_of_a_small_sphere_in_water_um2_per_um3": {"400 to 700 nm": 6.5, "700 to 1350 nm": 3.0}, "mean_interband_ε2_from_800_to_2500_nm": 18}, "ground_state": {"method": "r²SCAN", "program": "dft", "energy_above_hull_meV_per_atom": 27, "magnetic_order": "none"}, "notes_on_the_results": {"notes": ["The free electrons' plasma energy is 2.77 eV (2.9 along a, 2.1 along b and 3.2 along c). The plasmon is given for light polarised along c, where the crystal conducts best. That polarisation's ε₁ first rises through zero at 0.62 eV, but with an ε₂ of 27 that is too damped to count as a plasmon. The lowest zero that is sharp, or has little loss, is the plasmon at 21.24 eV.", "Up to 8 eV, the mean ε₂ of the transitions between bands has local peaks of 40 at 0.5 eV and 26 at 2.7 eV. For light polarised along c, the ε₂ of the transitions between bands is already over 1 at 0.3 eV, the lowest energy that is looked at, so no onset is given. A clear window, in which it stays under 1 just above the plasmon, is looked for only where the plasmon lies under 5 eV.", "At 633 nm, depending on the polarisation, it reflects 49% along a, 52% along b and 52% along c, a contrast of 3 points.", "Between 0.5 and 5 eV, a small sphere of it in water absorbs with its most prominent peak at 0.94 eV, where its cross-section for each volume is 4.3 μm² per μm³ and ε is 6.3 + 12i for the polarisation that absorbs most. By 5 eV that cross-section has risen further, to 23. The sphere's plasmon needs ε₁ near −3.5 and a small ε₂.", "From 0.3 eV, the lowest energy that is looked at, to 0.79 eV, ε₁ is negative for one polarisation and positive for another. But to count as hyperbolic it has to be larger in size than ε₂ in both, and no such range is 0.05 eV wide. Within that stretch it comes nearest at 0.35 eV, where ε is 6.1 + 72i along a, 18 + 31i along b and −28 + 50i along c."]}, "run_times": {"this_property": ["r²SCAN single point with independent-particle optics (9 atoms, 480 k-points, 240-point k-mesh for the optics, 88 bands, k·p interpolation between the k-points): 64 s on 4 vCPUs (AMD EPYC)."]}}